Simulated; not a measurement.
{"formula": "Ba2YCu3O6F", "space_group": "Pmmm", "property": "altermagnetism and spin splitting", "method": {"name": "r²SCAN+U (U = 3 eV on Cu)", "program": "dft", "known_error": "Its classing of a given order agreed with a second analysis for all 137 antiferromagnets in our tests, so it is as sure as the calculated order and structure."}, "notes": ["The remaining notes are on the crystal's structure and ground state.", "In our tests on ten oxides and oxychlorides of divalent Cu, the gap in r²SCAN with a U missed measured ones by 0.4 eV on average, and was from 1.0 too narrow to 0.4 too wide.", "r²SCAN+U can choose the wrong magnetic order, or give one to a crystal that really has none."], "structure": {"cell": {"a": 3.808, "b": 3.944, "c": 11.876}, "sites": [["Ba", "2q", 0, 0, 0.3037], ["Y", "1a", 0, 0, 0], ["Cu", "1h", 0.5, 0.5, 0.5], ["Cu", "2t", 0.5, 0.5, 0.1385], ["O", "2r", 0, 0.5, 0.1191], ["O", "2s", 0.5, 0, 0.1212], ["O", "2t", 0.5, 0.5, 0.3436], ["F", "1d", 0.5, 0, 0.5]], "relaxed_in": "r²SCAN+U (U = 3 eV on Cu)", "starting_structure": "a calculated one from the Alexandria database"}, "values": {"is_altermagnet": false, "largest_spin_moment_within_a_sphere_μB": 0.59}, "ground_state": {"method": "r²SCAN+U", "program": "dft", "energy_above_hull_meV_per_atom": 64, "magnetic_order": "antiferromagnetic"}, "notes_on_the_results": {"notes": ["In the calculated order, spins are opposed in all of the Cu2–Cu2 pairs at 3.29 Å and in all of the Cu1–Cu1 pairs at 3.81 Å. An element's sites are numbered as they come in the structure. The real crystal's pattern can be another.", "It isn't an altermagnet, since a translation takes one spin's atoms to the other's, which makes the two spins' bands the same at every k-point. None of the orders that were searched is one."]}}